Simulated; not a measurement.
{"formula": "Sc4CoSn", "space_group": "C2/c", "property": "orbital make-up of the electronic states", "method": {"name": "r²SCAN, with Löwdin's projections of the states", "program": "our DFT code", "known_error": "In our tests on 61 crystals, our DFT code and VASP agreed within 0.05 eV on a centre and 1 point on a share nine times in ten, but another choice of orbitals often changes a share by 10 to 60% of itself, and typically moves a centre by 0.1 eV, or by 0.3 for an early metal's d and 0.7 for a metal's p."}, "notes": ["Our DFT code projects the states on free atoms' orbitals, made orthogonal by Löwdin's method, and our own script averages over energy, so counts and shares are approximate.", "A shell's centre is the mean energy of the middle 80% of its filled states, over all its element's atoms, and its marks are the means around their 10% and 90% points. Its count includes its share of the bonds, so a formally empty shell has one too.", "Energies are from the Fermi level, and states are counted down to −12 eV, or −17 for Sc 3d, Sn 5s and Sn 5p. A shell may have gaps between its marks, so its centre is a mean and needn't be a level. Weight in a distant band can pull a mark far out, and the centre too.", "Densities of states are of both spins, and are converged to about 5%, except beside narrow peaks and in dips. Those at the Fermi level are averaged over about 0.1 eV, so beside a steep edge they take in its tail.", "The rest of the states lies in shells that aren't named, such as most elements' outer s, or in no orbital, as between the atoms. Most metals' empty p shells aren't projected on, so their neighbours' counts and shares take in part of that weight.", "The d shell of Sc is wide enough to take in part of the neighbours' states, so its weight in the filled states and at the Fermi level can be too high.", "These states are calculated without spin–orbit coupling, which would split Sn 5p.", "The remaining notes are on the crystal's structure and ground state.", "r²SCAN puts the magnetic metals Cr, Fe and Co too low in energy beside many of their compounds, so one that has been made can seem unstable, most of all where that element is among its competing phases.", "r²SCAN can give a metal moments that are too large, or that the real one lacks, and can choose the wrong order."], "caution": "The crystal's structure or ground state is in some doubt; see the notes after the results.", "structure": {"cell": {"a": 8.22, "b": 12.472, "c": 5.525, "beta": 111.72}, "sites": [["Sc", "8f", 0.1089, 0.1647, 0.0607], ["Sc", "8f", 0.2223, 0.4282, 0.3561], ["Co", "4e", 0, 0.0008, 0.25], ["Sn", "4e", 0, 0.6298, 0.25]], "relaxed_in": "r²SCAN", "starting_structure": "a calculated one from the Alexandria database"}, "values": {"filled_shells": {"Sc 3d": {"electrons_per_atom": 1.8, "centre_eV": -1.48, "lower_mark_eV": -3.4, "upper_mark_eV": -0.2}, "Co 3d": {"electrons_per_atom": 7.9, "centre_eV": -1.98, "lower_mark_eV": -2.7, "upper_mark_eV": -1.2}, "Sn 5s": {"electrons_per_atom": 1.5, "centre_eV": -7.73, "lower_mark_eV": -8.3, "upper_mark_eV": -5.2}, "Sn 5p": {"electrons_per_atom": 3.5, "centre_eV": -2.39, "lower_mark_eV": -3.8, "upper_mark_eV": -0.9}}, "states_at_the_fermi_level_per_eV_per_atom": 0.62, "mean_states_per_eV_per_atom_in_ranges_from_the_fermi_level": {"−1.5 to 0 eV": 0.8, "−0.3 to 0 eV": 0.76, "0 to 0.3 eV": 0.75, "0 to 1.5 eV": 1.2}, "shares_at_the_fermi_level_percent": {"Sc 3d": 70, "Sn 5p": 6, "Co 3d": 5, "the rest": 18}, "states_at_the_fermi_level_per_eV_per_atom_of_its_element": {"Sc 3d": 0.65, "Co 3d": 0.2, "Sn 5s": 0.017, "Sn 5p": 0.22}}, "ground_state": {"method": "r²SCAN", "program": "our DFT code", "energy_above_hull_meV_per_atom": 49, "magnetic_order": "antiferromagnetic", "kind_of_order_is_decided_in_this_method": false}, "notes_on_the_results": {"notes": ["Within 1.5 eV of the Fermi level the density of states, per eV and atom and averaged over about 0.1 eV, is highest (1.64) at +1.00 eV. Within 1.5 eV of the Fermi level it is lowest (0.62) at the Fermi level.", "The remaining notes are on the crystal's structure and ground state.", "The magnetic order is undecided, since the lowest states are too close to rank with confidence."]}, "run_times": {"this_property": ["Our DFT code, r²SCAN single point with density of states (24 atoms, 105 k-points, 702-point k-mesh for the density of states, spin-polarised): 9.1 min on 16 vCPUs (AMD EPYC)."]}}